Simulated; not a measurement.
{"formula": "Pt2Ge3", "space_group": "Pnma", "property": "core-level shift in X-ray photoemission", "of": {"line": "Ge 3d", "reference": "germanium, in space group 227"}, "method": {"name": "r²SCAN without spin–orbit coupling, with a core electron lifted to the Fermi level on one atom in a supercell of 80 atoms, and the valence electrons relaxed (ΔSCF). Our own script subtracts the reference crystal's result", "program": "VASP 6.6.1, with our DFT code and pydefect 0.10.1 for a charged supercell's images", "known_error": "In our tests on 43 lines of metals it missed the measured shifts by 0.3 eV on average, and Pd's and Pt's in intermetallics were about 0.6 too high."}, "notes": ["The reference is counted from its valence band's top, so the shift is higher than it would be from its Fermi level, by up to its gap. The reference's hole is corrected for its periodic images, and that is subtracted with it.", "The sites of Ge are numbered as the structure lists them, and a value without a site is the mean over its atoms.", "A positive shift is a higher binding energy than the reference's. The initial-state part is from the level's depth in the ground state, and the screening part is positive where the hole is screened less well than in the reference. Satellites, vibrations and surfaces are left out.", "The level's depth is from the crystal's own cell, and the screening part from two runs of the supercell with the same settings, with the hole and without. There the hole's atom is a species of its own, and the others may have softer PAW files.", "The reference was calculated at its measured structure."], "values": {"binding_energy_from_the_fermi_level_eV": 29.03, "binding_energy_shift_eV": -0.33, "initial_state_part_eV": 0.01, "screening_part_eV": -0.33, "binding_energy_from_the_fermi_level_by_site_eV": {"Ge1": 29.24, "Ge2": 28.88, "Ge3": 28.99}, "binding_energy_shift_by_site_eV": {"Ge1": -0.12, "Ge2": -0.48, "Ge3": -0.37}, "initial_state_part_by_site_eV": {"Ge1": 0.23, "Ge2": -0.15, "Ge3": -0.06}, "screening_part_by_site_eV": {"Ge1": -0.35, "Ge2": -0.34, "Ge3": -0.32}, "counted_from": "the Fermi level", "reference_counted_from": "the valence band's top"}, "structure": {"cell": {"a": 16.414, "b": 3.452, "c": 6.212}, "sites": [["Pt", "4c", 0.0067, 0.25, 0.1964], ["Pt", "4c", 0.3295, 0.25, 0.2077], ["Ge", "4c", 0.0707, 0.25, 0.5621], ["Ge", "4c", 0.2682, 0.25, 0.8401], ["Ge", "4c", 0.3883, 0.25, 0.5885]], "relaxed_in": "r²SCAN", "starting_structure": "a calculated one from the Materials Project"}, "ground_state": {"method": "r²SCAN", "program": "our DFT code", "energy_above_hull_meV_per_atom": 0, "magnetic_order": "none"}, "notes_on_the_results": {"notes": ["The remaining notes are on the crystal's structure and ground state.", "An estimate puts this formula's other structure higher. It rests on a stored DFT result in ABINIT's r²SCAN, shifted by a fit to the scale of our DFT code's r²SCAN. Only the shift depends on a structure that a learned potential relaxed."]}, "run_times": {"this_property": ["Our DFT code, r²SCAN DFPT permittivity and Born charges with their ground state (2 atoms, 9×9×9 k-mesh, further k-points of its own for the field's response): 6 s on 4 vCPUs (AMD EPYC).", "pydefect, image-charge correction: 3 s on 4 vCPUs (AMD EPYC).", "Its runs, timed or not, include those on its reference."]}}